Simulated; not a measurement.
{"formula": "CaSiCl", "space_group": "R-3m", "property": "band gap", "method": {"name": "HSE06, without phonons or spin–orbit coupling, but for the values that name the coupling", "program": "dft", "known_error": "In our tests on 27 semiconductors to which it gave under 1 eV, HSE06 missed the measured gap by 0.2 eV on average."}, "notes": ["HSE06's band edges were sought on its k-mesh, at points where the ground state's bands lie at or near their edges, and where its own levels pointed to a narrower gap. So a place that symmetry doesn't fix is usually taken from those bands, and is only rough.", "Coordinates of k are in the reciprocal axes of the conventional cell."], "values": {"band_gap_eV": 0.49, "gap_type": "indirect", "valence_top_at": "zone-boundary point k = (0, 0, 1.5)", "conduction_bottom_at": "zone-boundary point k = (0, 0.5, 1)", "least_direct_gap_eV": 1.81, "least_direct_gap_at": "near k = (0, 0.18, 0.34)", "band_gap_with_spin_orbit_eV": 0.49}, "structure": {"cell": {"a": 3.921, "c": 32.597}, "sites": [["Ca", "6c", 0, 0, 0.0763], ["Si", "6c", 0, 0, 0.347], ["Cl", "6c", 0, 0, 0.2119]], "relaxed_in": "r²SCAN+rVV10", "starting_structure": "a calculated one from the Alexandria database"}, "ground_state": {"method": "r²SCAN+rVV10", "program": "dft", "energy_above_hull_meV_per_atom": 56, "band_gap_eV": 0.16, "magnetic_order": "none"}, "notes_on_the_results": {"notes": ["Spin–orbit coupling doesn't change the gap in r²SCAN on this structure, and so is taken not to change HSE06's."]}, "run_times": {"this_property": ["HSE06 single point with band energies, 2 runs (6 atoms, 98 k-points): 12 s (bands at 4 k-points) and 12 s (bands at 1 k-point) on 16 vCPUs (Intel Xeon).", "r²SCAN single point, 2 runs (6 atoms): 7 s (100 k-points) and 9 s (338 k-points) on 4 vCPUs (Intel Xeon).", "r²SCAN single point with band energies, 3 runs (6 atoms, 169 k-points): from 8 s (bands at 11 k-points) to 13 s (bands at 89 k-points) on 4 vCPUs (Intel Xeon), summing to 30 s.", "r²SCAN+SOC single point with band energies (6 atoms, 98 k-points, with a search for the band edges over many further k-points): 8 s on 16 vCPUs (Intel Xeon).", "Together these used 12 vCPU-minutes.", "Of these, the runs added for a study of the band edges with spin–orbit coupling (methods run: r²SCAN, r²SCAN+SOC) used 5.2 vCPU-minutes.", "A calculation may also rest on runs that weren't added for it."]}}